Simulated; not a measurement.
{"formula": "YNiGe3", "space_group": "Cmmm", "property": "sound speeds, the Debye temperature, and rough estimates of the thermal conductivity", "method": {"name": "Christoffel's equation for sound, starting from the crystal as relaxed in r²SCAN+D3", "program": "dft", "run_in": "r²SCAN+D3", "by_quantity": ["Debye temperature, longitudinal speed of sound, transverse speed of sound: r²SCAN+D3, from the elastic constants"], "in_general": "The elastic constants, from strained cells in the ground state's own method, give the speeds and the Debye temperature. Cahill's model gives the conductivity of a glass, and Slack's formula a rough one for the crystal, with no scattering calculated and the anharmonicity guessed from Poisson's ratio. In our test on 51 measured crystals, with r²SCAN's elastic constants, Slack's was typically off by a factor of 2.6, either way. The ground state's own program gives the stresses. Our own scripts fit the elastic constants to them, and apply the published formulas."}, "caution": "Some of these results are doubtful; see the notes after them.", "structure": {"cell": {"a": 4.05, "b": 21.402, "c": 4.055}, "sites": [["Y", "4i", 0, 0.1685, 0], ["Ni", "4j", 0, 0.3898, 0.5], ["Ge", "4i", 0, 0.4429, 0], ["Ge", "4j", 0, 0.0573, 0.5], ["Ge", "4j", 0, 0.2836, 0.5]], "relaxed_in": "r²SCAN+D3", "starting_structure": "a calculated one from the Materials Project"}, "values": {"longitudinal_sound_speed_of_a_polycrystal_in_km/s": 5.47, "shear_sound_speed_of_a_polycrystal_in_km/s": 3.22, "Debye_mean_of_the_sound_speeds_in_km/s": 3.55, "highest_sound_speed_in_any_direction_in_km/s": 6.28, "lowest_sound_speed_in_any_direction_in_km/s": 2.9, "acoustic_impedance_of_a_polycrystal_in_MRayl": 37.8, "Debye_temperature_from_the_elastic_constants_in_K": 407, "least_lattice_thermal_conductivity_at_300_K_by_Cahill's_model_in_W/(m_K)": 0.88, "lattice_thermal_conductivity_at_300_K_by_Slack's_formula_in_W/(m_K)": null}, "notes_on_the_results": {"notes": ["Sound, from the elastic constants by the DFT code's r²SCAN+D3: in a polycrystal 5.47 km/s lengthwise and 3.22 in shear, from a bulk modulus of 111 GPa, a shear modulus of 71.6 GPa and a density of 6.91 g/cm³. Its acoustic impedance is 37.8 MRayl.", "The three waves' speeds in km/s are 5.42, 3.37 and 3.03 along a; 6.28, 3.37 and 2.90 along b; 5.25, 3.03 and 2.90 along c. Over all directions they range from 2.90 to 6.28.", "Debye temperature: 407 K, from a mean speed of 3.55 km/s, which is over the single crystal's directions and weights the slowest waves most.", "Cahill's model gives 0.88 W/(m K) at 300 K for the conductivity that its lattice would have as a glass, which is roughly the least that it could have.", "In r²SCAN+D3 it is a metal, whose electrons carry and scatter heat, so Slack's estimate is left out.", "A strain moves atoms by up to 0.09 Å, so a constant may depend on the strain's size."]}, "run_times": {"this_calculation": ["r²SCAN+D3 relaxation in a fixed cell for the elastic constants, 7 runs (10 atoms, 16×16×16 k-mesh): from 2.3 min (4 steps) to 14 min (7 steps) on 16 vCPUs, summing to 60 min.", "r²SCAN+D3 single point for the elastic constants (10 atoms, 16×16×16 k-mesh): 33 s on 16 vCPUs (AMD EPYC).", "Together these used 16 vCPU-hours."]}}